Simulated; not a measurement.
{"formula": "NiFe3V2(PO4)6", "space_group": "P1", "property": "effective masses", "method": {"name": "r²SCAN+U without spin–orbit coupling or phonons, as the bare bands' conductivity masses, averaged over each edge's carriers at 300 K", "program": "The DFT code and BoltzTraP2 26.3.1"}, "notes": ["A carrier's mass is the harmonic mean over directions.", "The distance to the next band is the least at one k-point, among the states within 0.1 eV of the edge.", "A density-of-states mass is that of one band with both spins which would hold as many carriers.", "The moments are held in their order, which a real crystal may have lost at 300 K. Another order, even of nearly the same energy, can halve or double a heavy mass.", "These masses can depend strongly on the U, and with the same U two codes differed by a quarter in one of our tests. Real carriers in such a crystal may hop as small polarons, which are left out.", "Coordinates of k are in the reciprocal axes of the conventional cell.", "The remaining notes are on the crystal's structure and ground state.", "In our tests on oxides, the gap in r²SCAN with a U missed measured ones by 0.5 eV on average, and was about as often too wide as too narrow.", "r²SCAN+U can choose the wrong magnetic order, or give one to a crystal that really has none.", "With a U, an order of the d orbitals can distort a crystal far more than it really does."], "caution": "Some of these results are doubtful; see the notes after them.", "structure": {"cell": {"a": 8.231, "b": 8.255, "c": 8.288, "alpha": 62.53, "beta": 62.58, "gamma": 62.77}, "sites": [["Ni", "1a", 0, 0, 0], ["Fe", "1a", 0.2099, 0.2087, 0.2063], ["Fe", "1a", 0.5016, 0.5021, 0.503], ["Fe", "1a", 0.7101, 0.7085, 0.707], ["V", "1a", 0.3574, 0.3569, 0.3558], ["V", "1a", 0.8571, 0.8567, 0.8562], ["P", "1a", 0.1055, 0.4054, 0.8069], ["P", "1a", 0.3074, 0.9063, 0.6034], ["P", "1a", 0.4037, 0.8064, 0.1045], ["P", "1a", 0.6048, 0.3044, 0.9041], ["P", "1a", 0.8069, 0.1048, 0.404], ["P", "1a", 0.9063, 0.6045, 0.3043], ["O", "1a", 0.0296, 0.2548, 0.8441], ["O", "1a", 0.1006, 0.9133, 0.7535], ["O", "1a", 0.1124, 0.457, 0.2863], ["O", "1a", 0.179, 0.3659, 0.9627], ["O", "1a", 0.2554, 0.4309, 0.602], ["O", "1a", 0.2547, 0.8412, 0.0283], ["O", "1a", 0.2899, 0.1113, 0.4544], ["O", "1a", 0.3576, 0.7521, 0.5241], ["O", "1a", 0.3608, 0.9618, 0.18], ["O", "1a", 0.4266, 0.6003, 0.2561], ["O", "1a", 0.4569, 0.2855, 0.1079], ["O", "1a", 0.4617, 0.8646, 0.6807], ["O", "1a", 0.5275, 0.3506, 0.7497], ["O", "1a", 0.5997, 0.2548, 0.4283], ["O", "1a", 0.6137, 0.7961, 0.9531], ["O", "1a", 0.6812, 0.461, 0.8598], ["O", "1a", 0.752, 0.5247, 0.3519], ["O", "1a", 0.7568, 0.0985, 0.9121], ["O", "1a", 0.7964, 0.9523, 0.6128], ["O", "1a", 0.8433, 0.0296, 0.2544], ["O", "1a", 0.8623, 0.6805, 0.4598], ["O", "1a", 0.9142, 0.7557, 0.0988], ["O", "1a", 0.9519, 0.6146, 0.7964], ["O", "1a", 0.9627, 0.1806, 0.3629]], "relaxed_in": "r²SCAN+U (U = 2.4 eV on Ni, 2.5 eV on Fe and 1 eV on V)", "starting_structure": "a calculated one from the Alexandria database"}, "values": {"electron_mass_mₑ": 14, "electron_masses_by_direction_mₑ": {"at 15° from a": 9.5, "at 8° from [01−1]": 13, "at 10° from [1−1−1]": 34}, "electron_density_of_states_mass_mₑ": 6.7, "effective_density_of_conduction_states_at_300_K_per_cm3": 4.4e+20, "conduction_bottom_at": "Γ", "distance_to_the_next_conduction_band_of_its_spin_eV": 0.0, "distance_to_the_conduction_bottom_of_the_other_spin_eV": 1.18, "hole_mass_mₑ": 18, "hole_masses_by_direction_mₑ": {"at 20° from [10−1]": 10, "at 12° from [1−11]": 21, "at 19° from b": 46}, "hole_density_of_states_mass_mₑ": 9.4, "effective_density_of_valence_states_at_300_K_per_cm3": 7.3e+20, "valence_top_at": "zone-boundary point k = (0, 0, 0.5)", "distance_to_the_next_valence_band_of_its_spin_eV": 0.12, "distance_to_the_valence_top_of_the_other_spin_eV": 0.22}, "ground_state": {"method": "r²SCAN+U", "program": "dft", "energy_above_hull_meV_per_atom": 79, "magnetic_order": "ferrimagnetic"}, "notes_on_the_results": {"notes": ["HSE06 puts the valence top at zone-boundary point k = (0.5, 0, 0), so the holes' masses may differ from these.", "The gap of these bands, 0.63 eV, is well under HSE06's, 1.79, but HSE06 can overstate the gaps of such compounds, so either may be the nearer.", "The remaining notes are on the crystal's structure and ground state.", "The crystal's structure is within 0.1 Å of space group R3.", "The crystal's relaxation began in space group R3 with 36 atoms in the primitive cell, and didn't keep that symmetry."], "on_the_method": {"known_error": "We have no test on magnets or on bands as narrow as its electrons' and holes', whose masses depend strongly on the functional and the U, and whose real carriers often hop as small polarons."}}, "run_times": {"this_property": ["r²SCAN+U single point with band energies, 4 runs (36 atoms, 5×5×5 k-mesh, spin-polarised): from 2.8 min (bands at 63 k-points) to 5.9 min (bands at 320 k-points) on 16 vCPUs (AMD EPYC), summing to 20 min.", "BoltzTraP2, band interpolation and Boltzmann transport (36 atoms, 10 bands, 321 irreducible k-points): 5 s on 4 vCPUs (AMD EPYC).", "Together these used 5.3 vCPU-hours."]}}